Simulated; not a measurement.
{"formula": "ScCrMn", "space_group": "Amm2", "property": "Bader charges", "method": {"name": "r²SCAN, with Bader's analysis of the density", "program": "our DFT code", "known_error": "In our tests on over 100 crystals, our DFT code's and VASP's mean charges of an element differed by 0.01 e in the median, and by about 0.3 e at most, in perchlorates, where our DFT code's match a calculation with all the electrons."}, "notes": ["Sites are numbered by element in the order of the structure's list, and are given only where an element's atoms differ by 0.05 e or more.", "A range is over the atoms of one site, which the magnetic order or its distortion makes unlike.", "A Bader charge is not an oxidation state: in a salt it's usually smaller, and in an alloy it also counts how the atoms share the space.", "Our own script averages the atoms' charges, and gives any maximum of the density on a bond between two like atoms of a non-metal or metalloid to those atoms.", "Electrons between the atoms, as in an electride, count as an atom's unless the density has a maximum there.", "The remaining notes are on the crystal's structure and ground state.", "r²SCAN puts the magnetic metals Cr, Fe and Co too low in energy beside many of their compounds, so one that has been made can seem unstable, most of all where that element is among its competing phases.", "r²SCAN can give a metal moments that are too large, or that the real one lacks, and can choose the wrong order.", "r²SCAN's large moments on Cr or Mn made several metals' volumes over 5% too large in our tests."], "caution": "The crystal's structure or ground state is in some doubt; see the notes after the results.", "structure": {"cell": {"a": 8.544, "b": 5.302, "c": 9.301}, "sites": [["Sc", "4c", 0.1845, 0, 0], ["Sc", "4c", 0.3106, 0, 0.3263], ["Cr", "4c", 0.2525, 0, 0.6609], ["Cr", "4d", 0, 0.2348, 0.2511], ["Mn", "2a", 0, 0, 0.4985], ["Mn", "2b", 0.5, 0, 0.8269], ["Mn", "4e", 0.5, 0.2401, 0.0738]], "relaxed_in": "r²SCAN", "starting_structure": "a calculated one from the Materials Project"}, "values": {"mean_charges_e": {"Sc": 1.42, "Cr": -0.65, "Mn": -0.77}, "charges_of_unlike_sites_e": {"Cr1": -0.67, "Cr2": {"from": -0.66, "to": -0.6}, "Mn1": -0.85, "Mn2": -0.7, "Mn3": {"from": -0.81, "to": -0.73}}, "mean_basin_volumes_Å3": {"Sc": 12.6, "Cr": 19.9, "Mn": 20.2}}, "ground_state": {"method": "r²SCAN", "program": "our DFT code", "energy_above_hull_meV_per_atom": 44, "magnetic_order": "antiferromagnetic"}, "notes_on_the_results": {"notes": ["The remaining notes are on the crystal's structure and ground state.", "In its magnetic order, a distortion strains the crystal by up to 1.1% and shifts atoms by up to 0.08 Å, which is averaged out in the structure that is given."]}, "run_times": {"this_property": ["Our DFT code, r²SCAN single point with Bader charges (24 atoms, 224 k-points, spin-polarised): 3.1 min on 16 vCPUs (Intel Xeon)."]}}